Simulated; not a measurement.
{"formula": "AgInS2", "space_group": "I-42d", "property": "relaxed structure and ground state", "method": {"name": "r²SCAN+D4", "program": "dft", "in_general": "The crystal is relaxed with density functional theory in a plane-wave PAW code, using r²SCAN+D4, with spin. That is r²SCAN, a meta-GGA functional, with the D4 correction for dispersion forces. DFT starts from a learned potential's guess (PET-MAD or PET-OMat) where that lies near the starting structure, and from the starting structure too where the guess goes far. A few collinear magnetic orders are tried wherever a moment survives, and the relaxation keeps the starting symmetry unless such an order lowers it. All this is at 0 K, for perfectly ordered crystals, without zero-point energy, spin–orbit coupling or a Hubbard U. D4 adds an attraction between pairs of atoms, whose strength goes by their elements, their numbers of neighbours and their estimated charges, and a term for triples. For many elements the pairs' strength can change abruptly with the number of neighbours, which put steps of up to 40 meV per atom in the energies of their measured crystals as we scaled the cells. Such steps turned up with Be, Na, Mg, K, Ca, Cr, Mn, Fe, Co, Ni, Rb, Sr, Tc, Ru, Pd, In, Sn, Cs, Ba, Eu, Re, Os, Tl and Pb, though seldom with some of them. Smaller ones, of up to about 7 meV per atom, also turned up with some of the other elements, most often Mo and W."}, "notes": ["The dispersion term of r²SCAN+D4 can change abruptly with an atom's number of neighbours. As we scaled measured crystals' cells, this put steps of up to 8 meV per atom in the energies of some with In. We didn't check this crystal or its elements' references for such a step. One could make its cell and energy wrong."], "structure": {"cell": {"a": 5.875, "c": 11.27}, "sites": [["Ag", "4a", 0, 0, 0], ["In", "4b", 0, 0, 0.5], ["S", "8d", 0.261, 0.25, 0.125]], "relaxed_in": "r²SCAN+D4", "starting_structure": "a measured one from the Crystallography Open Database", "before_relaxation": {"space_group": "I-42d", "cell": {"a": 5.876, "c": 11.198}, "sites": [["Ag", "4a", 0, 0, 0], ["In", "4b", 0, 0, 0.5], ["S", "8d", 0.2639, 0.25, 0.125]]}}, "values": {"volume_Å3_per_atom": 24.31, "density_g_per_cm3": 4.9, "formation_energy_eV_per_atom": -0.573, "band_gap_eV": 0.83, "least_direct_gap_eV": 0.83, "magnetic_order": "none"}, "measured": ["Measured at an unlisted temperature: a = 5.876 Å and c = 11.198 Å (Vaipolin et al., Crystal Research and Technology, 1988; COD 1509402). The relaxed volume is 0.6% larger. In the measured cell, the relaxed fractional coordinates put every atom within 0.02 Å of its measured place."], "notes_on_the_results": {"notes": ["Relaxed AgInS₂: space group I-42d, 8 atoms in the primitive cell, 24.31 Å³ per atom, 4.90 g/cm³", "Neighbours: Ag has 4 S at 2.55 Å [AgS₄ tetrahedron]. In has 4 S at 2.47 Å [InS₄ tetrahedron]. S has 2 In at 2.47 Å and 2 Ag at 2.55 Å.", "Formation energy: −0.573 eV per atom, from fcc Ag (space group Fm-3m), fcc In (space group Fm-3m, not its usual form) and orthorhombic S₈ (space group Fddd).", "Magnetism: no moments survive from a start with parallel spins.", "Band gap (r²SCAN+D4): 0.83 eV, direct, at Γ."]}, "run_times": {"this_calculation": ["r²SCAN+D4 single point, 3 runs (8 atoms): from 14 s (200 k-points) to 17 s (75 k-points, spin-polarised) on 4 vCPUs (Intel Xeon), summing to 47 s.", "r²SCAN+D4 relaxation (8 atoms, 5×5×5 k-mesh, 5 steps): 16 s on 4 vCPUs (Intel Xeon).", "r²SCAN+D4 single point with band energies, 2 runs (8 atoms, 147 k-points): 11 s (bands at 70 k-points) and 12 s (bands at 3 k-points) on 4 vCPUs.", "Together these used 5.7 vCPU-minutes."]}}